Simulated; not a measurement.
{"formula": "Rb2Pt3S4", "space_group": "Fmmm", "property": "electric field gradients and quadrupole couplings", "method": {"name": "r²SCAN+rVV10", "program": "dft", "known_error": "In our tests on 74 crystals, 83 quadrupole couplings of various elements lay typically 10% from the measured ones, and within 25% four times in five, though small ones can be far off."}, "notes": ["The gradients are for atoms at rest. Vzz is the tensor's principal value of largest size. A coupling is the size of eQVzz/h, for the isotope's tabulated quadrupole moment Q (Stone, IAEA, INDC(NDS)-0833, 2021). A site's number counts its element's sites in the structure's order.", "Spin–orbit coupling is left out, which can move the gradients at and beside Pt. In our tests it moved some heavy elements' by next to nothing, and Bi's in Bi₂Se₃ by over half.", "The remaining notes are on the crystal's structure and ground state.", "The gap in r²SCAN+rVV10 is typically 20 to 30% too narrow, by our tests."], "caution": "Some of these results are doubtful; see the notes after them.", "structure": {"cell": {"a": 6.344, "b": 10.894, "c": 12.715}, "sites": [["Rb", "8i", 0, 0, 0.3479], ["Pt", "4a", 0, 0, 0], ["Pt", "8e", 0.25, 0.25, 0], ["S", "16m", 0, 0.1671, 0.1172]], "relaxed_in": "r²SCAN+rVV10", "starting_structure": "a measured one from the Crystallography Open Database"}, "values": {"sites": {"Rb": {"Vzz_1e21_V_per_m2": -2.91, "asymmetry": 0.17, "Vzz_axis": "along b (towards a neighbouring S)", "isotope": "87Rb", "quadrupole_coupling_size_MHz": 9.39, "highest_NQR_line_MHz": 4.72}, "Pt1": {"Vzz_1e21_V_per_m2": null}, "Pt2": {"Vzz_1e21_V_per_m2": null}, "S": {"Vzz_1e21_V_per_m2": -3.93, "asymmetry": 0.13, "isotope": "33S", "quadrupole_coupling_size_MHz": 6.6, "highest_NQR_line_MHz": 3.31}}}, "ground_state": {"method": "r²SCAN+rVV10", "program": "dft", "energy_above_hull_meV_per_atom": 16, "magnetic_order": "none"}, "notes_on_the_results": {"notes": ["In 10²¹ V/m², Vzz comes out as −11.4 (asymmetry 0.93) at Pt1 and −9.18 (asymmetry 0.70) at Pt2. That isn't given as a value, since it's what is left of large parts that cancel, on which our codes have disagreed.", "Where the asymmetry is near 1, Vzz's sign and axis say little."]}, "run_times": {"this_property": ["r²SCAN+rVV10 single point with electric field gradients (9 atoms, 180 k-points): 21 s on 4 vCPUs (AMD EPYC)."]}}